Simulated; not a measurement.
{"material": "amorphous Nb₀.₉Zr₀.₁O₂.₄₅ on monolayer WS₂", "family": "amorphous insulators on monolayer channels", "design": {"channel": "WS2", "host": "Nb", "guest": "Zr", "share": 0.1, "nitrogen": 0}, "what": "one periodic stack of amorphous Nb₀.₉Zr₀.₁O₂.₄₅ and monolayer WS₂, with two interfaces", "formula": "Nb28W12Zr3H8O80S24", "method": "A stack is periodic, with one perfect trigonal prismatic sheet of 12 formula units between the two faces of a film of the insulator. The film was melted and quenched alone by the learned potential PET-MAD, with every mass set to 25 u, and four hydrogens on each face, which extra anions balance (two H₂O in an oxide). Restraints kept it within 21 Å, the anions apart, and each hydrogen on an anion near its face. That potential, with D3's dispersion, laid the sheet on the film and set the stack's height. Then r²SCAN+rVV10 relaxed its atoms for up to about eight steps at Γ, and r²SCAN at one other k-point lined up the sheet and the film's middle by the potentials at their atoms. The insulator's edges are medians over 6 cells of the glass alone, which PET-MAD quenched and r²SCAN relaxed. They are from PBE0 with 1/ε∞ of exact exchange, in one snapshot of PET-MAD's zero-point and 300 K vibrations. The sheet is cut from the 2H crystal, as r²SCAN+rVV10 relaxes that. Its edges are the free sheet's in HSE06, each moved as spin–orbit coupling moves r²SCAN's. The code is our DFT code, but for the crystal, the spin–orbit shifts and the glass's ε∞, which are VASP's.", "check_against_measurements": {"summary": "This method failed its check, against 20 barriers for holes by photoemission on MoS₂ and WS₂ of one or more layers. A change of insulator was 1.31 eV off (root mean square), where 0.5 was allowed and predicting no change gives 1.28. The values were 1.0 eV off, and the worst, one each of TiO₂ and ZnO, 2.5 eV. Three changes of channel on silica were 0.95 eV off, against 0.57. Six conduction edges by internal photoemission were from 0.4 eV too low to 1.4 eV too high. These figures are from before hydrogen was tethered to the anions in the melt. The channel's gap, which the barrier for electrons subtracts, is unchecked, as are the density, the permittivity and the bonds.", "properties": {}}, "caveats": ["The barriers rest on the dipoles of the film's faces, which the potential and the assumed amount of hydrogen set, and the standard errors leave that out. The potential feels no long-range field, and nothing keeps a film unpolarised. So a stack's barriers are for the film's middle, between faces whose own can differ by 2 eV. An insulator that is grown on a sheet may meet it quite differently, and its screening of the sheet's gap isn't included.", "A stack has a gap if r²SCAN gives it over 0.3 eV at its one k-point. The others are averaged in, and the mean is unsound if they are the majority.", "By our own rule, a cell is partly crystallised if its cations' strongest Bragg peak is over half a perfect crystal's. Glassy ones have 0.15 to 0.4 of it, and some lie between.", "The hybrid's gaps of these glasses can miss those of real films by about 2 eV either way. Silica's is 9.9 eV against a measured 8.9 (Afanas'ev and Stesmans, 2000).", "The quick quench leaves defects in some films, such as molecules of water, or silicon with under four anions."], "this_stack": {"electron_barrier_ev": 0.112, "hole_barrier_ev": 3.176, "r2scan_gap_at_one_k_point_ev": 1.521}, "mean_of_all_stacks": {"electron_barrier_ev": 0.109, "hole_barrier_ev": 3.181, "percent_with_a_gap": 100.0}, "partly_crystallised": false, "strongest_bragg_peak_of_the_cations": 0.264, "closest_pair_across_without_hydrogen": {"atoms": "S–O", "angstrom": 2.89}, "hydrogens_on_no_anion": 0, "oxygens_with_two_or_more_hydrogens": 1, "quench_ps": 14.4, "structure_from_learned_potential": {"lattice_angstrom": [[10.97, 0.0, 0.0], [-5.485, 9.5, 0.0], [0.0, 0.0, 25.01]], "sites_fractional": [["W", 0.1855, 0.6643, 0.0604], ["S", 0.853, 0.3328, 0.9962], ["S", 0.8531, 0.3301, 0.1208], ["W", 0.3532, 0.9997, 0.0599], ["S", 0.0199, 0.6662, 0.998], ["S", 0.019, 0.6642, 0.1229], ["W", 0.1859, 0.1646, 0.0598], ["S", 0.8524, 0.8301, 0.9991], ["S", 0.8527, 0.8326, 0.1228], ["W", 0.3523, 0.4984, 0.0601], ["S", 0.0196, 0.1636, 0.9966], ["S", 0.0192, 0.1652, 0.1218], ["W", 0.5203, 0.8323, 0.0597], ["S", 0.1872, 0.5, 0.9972], ["S", 0.1842, 0.4965, 0.122], ["W", 0.5199, 0.332, 0.0598], ["S", 0.1853, 0.9973, 0.9977], ["S", 0.1868, 0.9992, 0.1224], ["W", 0.6852, 0.6645, 0.0606], ["S", 0.3526, 0.3319, 0.9976], ["S", 0.3523, 0.3312, 0.1226], ["W", 0.8529, 0.9986, 0.0595], ["S", 0.5193, 0.6649, 0.9978], ["S", 0.5187, 0.6658, 0.1227], ["W", 0.6864, 0.1653, 0.0585], ["S", 0.352, 0.8316, 0.998], ["S", 0.3543, 0.8335, 0.1218], ["W", 0.8528, 0.4982, 0.0598], ["S", 0.5185, 0.1651, 0.9968], ["S", 0.5213, 0.1659, 0.1217], ["W", 0.0198, 0.8315, 0.0607], ["S", 0.6867, 0.4996, 0.9975], ["S", 0.6865, 0.4981, 0.1226], ["W", 0.0195, 0.3312, 0.0587], ["S", 0.6856, 0.9975, 0.9967], ["S", 0.688, 0.0008, 0.1211], ["O", 0.8541, 0.9539, 0.4583], ["O", 0.7359, 0.4333, 0.3582], ["O", 0.9064, 0.7497, 0.5848], ["O", 0.3533, 0.5158, 0.4222], ["O", 0.3609, 0.3524, 0.2774], ["Nb", 0.0566, 0.4763, 0.5859], ["Zr", 0.1015, 0.8299, 0.5564], ["O", 0.9696, 0.7002, 0.6817], ["O", 0.2399, 0.5732, 0.8566], ["O", 0.5773, 0.3379, 0.4698], ["O", 0.4799, 0.3898, 0.3764], ["O", 0.0103, 0.4243, 0.3912], ["Nb", 0.104, 0.8926, 0.3675], ["O", 0.2755, 0.8204, 0.7142], ["O", 0.843, 0.4952, 0.4512], ["O", 0.6077, 0.8195, 0.5247], ["Nb", 0.4665, 0.9614, 0.7064], ["Nb", 0.7361, 0.7354, 0.3135], ["Nb", 0.436, 0.0803, 0.5775], ["O", 0.3787, 0.4168, 0.5248], ["O", 0.1138, 0.7416, 0.8181], ["O", 0.7093, 0.4775, 0.6599], ["O", 0.175, 0.1663, 0.3327], ["O", 0.2584, 0.6671, 0.2267], ["O", 0.7173, 0.0714, 0.862], ["O", 0.1162, 0.1927, 0.6298], ["O", 0.9458, 0.5366, 0.8776], ["O", 0.0435, 0.5542, 0.7504], ["O", 0.2589, 0.6968, 0.4098], ["Nb", 0.9317, 0.3456, 0.727], ["O", 0.5796, 0.9128, 0.2297], ["O", 0.1666, 0.4046, 0.716], ["Nb", 0.5689, 0.4572, 0.5508], ["O", 0.8473, 0.4364, 0.2299], ["O", 0.894, 0.7247, 0.7803], ["Nb", 0.7928, 0.9545, 0.7126], ["O", 0.3472, 0.9866, 0.2305], ["Nb", 0.7072, 0.3884, 0.283], ["O", 0.7269, 0.5841, 0.2765], ["O", 0.3096, 0.9702, 0.5277], ["Nb", 0.0703, 0.6021, 0.4372], ["O", 0.4487, 0.8142, 0.8819], ["O", 0.7259, 0.6255, 0.8558], ["O", 0.9293, 0.9393, 0.6675], ["O", 0.7135, 0.7228, 0.7041], ["O", 0.7632, 0.3205, 0.7316], ["O", 0.7512, 0.2093, 0.4353], ["Nb", 0.5894, 0.8861, 0.8369], ["O", 0.6454, 0.597, 0.4834], ["O", 0.0705, 0.7262, 0.4859], ["Nb", 0.8556, 0.2533, 0.3717], ["O", 0.5407, 0.6908, 0.8061], ["O", 0.1124, 0.6624, 0.5883], ["O", 0.4849, 0.1365, 0.7079], ["O", 0.9888, 0.8487, 0.8965], ["O", 0.7309, 0.4421, 0.5509], ["Nb", 0.3955, 0.6837, 0.3691], ["O", 0.3924, 0.8205, 0.3196], ["O", 0.9167, 0.1279, 0.3582], ["O", 0.2917, 0.22, 0.6989], ["Zr", 0.525, 0.3432, 0.6969], ["Nb", 0.9849, 0.0818, 0.2853], ["O", 0.5522, 0.793, 0.4146], ["O", 0.5315, 0.2606, 0.2623], ["O", 0.1541, 0.5245, 0.4937], ["O", 0.1941, 0.2591, 0.4279], ["Nb", 0.3953, 0.8537, 0.2473], ["Nb", 0.0438, 0.0761, 0.4741], ["Nb", 0.6756, 0.6517, 0.7826], ["O", 0.7982, 0.9115, 0.2703], ["O", 0.5555, 0.6979, 0.3175], ["O", 0.4534, 0.9654, 0.6257], ["Nb", 0.2511, 0.3723, 0.6623], ["Nb", 0.305, 0.3591, 0.3606], ["Nb", 0.6751, 0.4865, 0.4197], ["O", 0.9835, 0.2201, 0.2527], ["O", 0.4717, 0.2715, 0.5954], ["Zr", 0.3043, 0.1317, 0.2713], ["O", 0.1286, 0.9897, 0.4297], ["O", 0.7123, 0.8369, 0.8957], ["O", 0.0414, 0.7026, 0.3774], ["O", 0.0692, 0.9966, 0.5314], ["O", 0.2689, 0.9863, 0.3292], ["O", 0.9737, 0.3389, 0.8066], ["O", 0.6245, 0.9301, 0.6857], ["O", 0.9076, 0.3534, 0.5361], ["Nb", 0.1354, 0.0537, 0.6676], ["O", 0.6084, 0.1489, 0.5387], ["Nb", 0.7414, 0.3088, 0.501], ["O", 0.0702, 0.242, 0.5095], ["Nb", 0.0897, 0.7699, 0.7414], ["O", 0.5161, 0.9425, 0.7777], ["O", 0.2139, 0.9831, 0.6204], ["Nb", 0.9287, 0.7008, 0.8563], ["O", 0.9514, 0.879, 0.3313], ["Nb", 0.2369, 0.4081, 0.4832], ["Nb", 0.0692, 0.527, 0.8269], ["Nb", 0.6709, 0.785, 0.4681], ["O", 0.218, 0.4652, 0.5996], ["O", 0.9641, 0.4049, 0.6492], ["O", 0.5826, 0.4631, 0.7629], ["O", 0.629, 0.607, 0.593], ["O", 0.7322, 0.6775, 0.3881], ["O", 0.7575, 0.2478, 0.3097], ["O", 0.4464, 0.4659, 0.6691], ["Nb", 0.7983, 0.6683, 0.6471], ["O", 0.1291, 0.9551, 0.7353], ["O", 0.1176, 0.0626, 0.2387], ["O", 0.894, 0.1509, 0.7178], ["O", 0.7713, 0.9013, 0.7831], ["O", 0.2828, 0.5084, 0.3293], ["H", 0.8912, 0.3797, 0.2241], ["H", 0.307, 0.3825, 0.2563], ["H", 0.6677, 0.9161, 0.2433], ["H", 0.233, 0.5868, 0.2496], ["H", 0.3232, 0.6658, 0.8687], ["H", 0.7963, 0.1486, 0.8441], ["H", 0.8135, 0.8997, 0.8953], ["H", 0.7021, 0.743, 0.8898]]}, "structure_after_r2scan": {"lattice_angstrom": [[10.97, 0.0, 0.0], [-5.485, 9.5, 0.0], [0.0, 0.0, 25.01]], "sites_fractional": [["W", 0.2229, 0.6824, 0.0641], ["S", 0.8898, 0.35, 1.0], ["S", 0.8912, 0.3492, 0.125], ["W", 0.3902, 0.018, 0.0637], ["S", 0.0578, 0.6835, 0.001], ["S", 0.056, 0.6826, 0.1266], ["W", 0.223, 0.183, 0.063], ["S", 0.8891, 0.8496, 0.0021], ["S", 0.8908, 0.8508, 0.127], ["W", 0.39, 0.5164, 0.0639], ["S", 0.0566, 0.1825, 0.9999], ["S", 0.0573, 0.1845, 0.1257], ["W", 0.5579, 0.8501, 0.0642], ["S", 0.2251, 0.5182, 0.0005], ["S", 0.2217, 0.5138, 0.1259], ["W", 0.5572, 0.3497, 0.0636], ["S", 0.2231, 0.0158, 0.0004], ["S", 0.2226, 0.0175, 0.1257], ["W", 0.7231, 0.6831, 0.0645], ["S", 0.3908, 0.3505, 0.0009], ["S", 0.3897, 0.3485, 0.1265], ["W", 0.8906, 0.0171, 0.0635], ["S", 0.5564, 0.6828, 0.0016], ["S", 0.5563, 0.6828, 0.1273], ["W", 0.7235, 0.1829, 0.0629], ["S", 0.3905, 0.8503, 0.0019], ["S", 0.3902, 0.8513, 0.1263], ["W", 0.8905, 0.5167, 0.0634], ["S", 0.5564, 0.1832, 0.0004], ["S", 0.5581, 0.1838, 0.1263], ["W", 0.0567, 0.8496, 0.0637], ["S", 0.7238, 0.5176, 0.0009], ["S", 0.7238, 0.5157, 0.1266], ["W", 0.0572, 0.3496, 0.0624], ["S", 0.723, 0.0153, 0.0007], ["S", 0.7259, 0.0185, 0.126], ["O", 0.8449, 0.9622, 0.4682], ["O", 0.7481, 0.4734, 0.353], ["O", 0.9138, 0.7587, 0.5847], ["O", 0.3507, 0.5223, 0.4269], ["O", 0.327, 0.3498, 0.2797], ["Nb", 0.0557, 0.4867, 0.5775], ["Zr", 0.1067, 0.838, 0.5527], ["O", 0.9456, 0.6759, 0.681], ["O", 0.2119, 0.5199, 0.8444], ["O", 0.5772, 0.322, 0.45], ["O", 0.4765, 0.4082, 0.3735], ["O", 0.003, 0.4273, 0.3937], ["Nb", 0.0957, 0.9036, 0.3654], ["O", 0.2461, 0.784, 0.7115], ["O", 0.8352, 0.5058, 0.4502], ["O", 0.57, 0.8021, 0.5186], ["Nb", 0.4382, 0.9253, 0.7089], ["Nb", 0.7253, 0.7427, 0.3075], ["Nb", 0.4477, 0.0677, 0.5795], ["O", 0.389, 0.42, 0.5324], ["O", 0.0867, 0.6977, 0.8157], ["O", 0.6816, 0.4863, 0.6479], ["O", 0.1674, 0.1676, 0.3364], ["O", 0.2593, 0.6759, 0.2271], ["O", 0.669, 0.05, 0.8636], ["O", 0.091, 0.1644, 0.631], ["O", 0.9222, 0.4911, 0.8734], ["O", 0.0125, 0.5253, 0.7435], ["O", 0.2531, 0.6988, 0.4098], ["Nb", 0.897, 0.3277, 0.7126], ["O", 0.5829, 0.9437, 0.2324], ["O", 0.1441, 0.3846, 0.7084], ["Nb", 0.5431, 0.4648, 0.5811], ["O", 0.8509, 0.4295, 0.2359], ["O", 0.8727, 0.6968, 0.7804], ["Nb", 0.7724, 0.9401, 0.7131], ["O", 0.3388, 0.9946, 0.2316], ["Nb", 0.705, 0.4041, 0.2824], ["O", 0.7178, 0.593, 0.2687], ["O", 0.314, 0.973, 0.529], ["Nb", 0.0651, 0.6065, 0.4333], ["O", 0.424, 0.7696, 0.8825], ["O", 0.7018, 0.5869, 0.854], ["O", 0.9122, 0.9148, 0.6694], ["O", 0.7008, 0.7141, 0.7091], ["O", 0.7243, 0.3095, 0.7107], ["O", 0.7507, 0.2089, 0.4382], ["Nb", 0.5647, 0.8601, 0.8392], ["O", 0.6473, 0.6117, 0.4742], ["O", 0.0663, 0.7243, 0.4865], ["Nb", 0.848, 0.2517, 0.3737], ["O", 0.5416, 0.6823, 0.8022], ["O", 0.1198, 0.6714, 0.5884], ["O", 0.4575, 0.1012, 0.7134], ["O", 0.9672, 0.8032, 0.8968], ["O", 0.6619, 0.4197, 0.5441], ["Nb", 0.3927, 0.6964, 0.3647], ["O", 0.383, 0.8295, 0.318], ["O", 0.9083, 0.1246, 0.3618], ["O", 0.2798, 0.2069, 0.6982], ["Zr", 0.5219, 0.3078, 0.6922], ["Nb", 0.9791, 0.0913, 0.2862], ["O", 0.5505, 0.8046, 0.4079], ["O", 0.5242, 0.2786, 0.2638], ["O", 0.157, 0.5297, 0.4961], ["O", 0.1987, 0.2659, 0.4335], ["Nb", 0.3934, 0.8654, 0.2444], ["Nb", 0.0383, 0.0852, 0.4773], ["Nb", 0.6576, 0.6177, 0.7804], ["O", 0.7902, 0.9267, 0.2698], ["O", 0.5401, 0.6999, 0.3102], ["O", 0.449, 0.9438, 0.6271], ["Nb", 0.2238, 0.3454, 0.6549], ["Nb", 0.2964, 0.3638, 0.363], ["Nb", 0.6732, 0.5019, 0.4178], ["O", 0.9745, 0.2359, 0.2603], ["O", 0.4704, 0.238, 0.6108], ["Zr", 0.2989, 0.1412, 0.2714], ["O", 0.1044, 0.9878, 0.4294], ["O", 0.7085, 0.8269, 0.892], ["O", 0.0384, 0.7126, 0.378], ["O", 0.0807, 0.0121, 0.533], ["O", 0.2655, 0.9986, 0.3306], ["O", 0.9284, 0.3043, 0.7925], ["O", 0.5923, 0.889, 0.6906], ["O", 0.897, 0.3923, 0.5316], ["Nb", 0.1284, 0.0345, 0.672], ["O", 0.6152, 0.1499, 0.5392], ["Nb", 0.7191, 0.3151, 0.496], ["O", 0.0674, 0.2543, 0.5112], ["Nb", 0.0645, 0.7381, 0.74], ["O", 0.4751, 0.901, 0.7801], ["O", 0.2064, 0.9682, 0.6246], ["Nb", 0.9023, 0.6573, 0.8563], ["O", 0.9491, 0.8837, 0.324], ["Nb", 0.2459, 0.4194, 0.488], ["Nb", 0.039, 0.4859, 0.8195], ["Nb", 0.6606, 0.7914, 0.465], ["O", 0.2033, 0.4475, 0.5939], ["O", 0.9547, 0.4011, 0.6405], ["O", 0.5549, 0.4353, 0.7557], ["O", 0.6433, 0.6558, 0.5922], ["O", 0.7292, 0.6976, 0.3798], ["O", 0.7388, 0.2531, 0.3181], ["O", 0.429, 0.4327, 0.6489], ["Nb", 0.7974, 0.6894, 0.6443], ["O", 0.1116, 0.9293, 0.7369], ["O", 0.1109, 0.0757, 0.2394], ["O", 0.859, 0.1381, 0.7014], ["O", 0.7703, 0.9305, 0.7841], ["O", 0.2719, 0.5133, 0.3337], ["H", 0.8982, 0.3743, 0.2372], ["H", 0.3831, 0.4346, 0.2594], ["H", 0.6695, 0.9386, 0.2443], ["H", 0.2339, 0.5901, 0.2466], ["H", 0.289, 0.606, 0.8617], ["H", 0.758, 0.1212, 0.8487], ["H", 0.8093, 0.8891, 0.8889], ["H", 0.695, 0.7312, 0.891]]}, "definitions": "The barrier for holes is the channel's valence edge less the insulator's, and that for electrons is the insulator's conduction edge less the channel's. By our own rule, the glass's valence edge passes over one filled level for every 20 anions, which in oxides usually puts it 0.2 to 0.7 eV under the highest, and with nitrogen can put it further. Its conduction edge passes over up to as many empty levels that are spread over fewer than ten atoms.", "run_times": ["r²SCAN and HSE06 on the channel in our DFT code, 2 runs (3 to 12 atoms): 22 to 28 s each on 16 vCPUs (AMD EPYC, Intel Xeon).", "melt, quench and vibrations of the glass with PET-MAD, 6 runs (100 atoms): 1,898 to 2,114 s each on 4 vCPUs (AMD EPYC).", "r²SCAN relaxation of the glass in our DFT code, 6 runs (100 atoms): 199 to 458 s each on 16 vCPUs (AMD EPYC).", "levels of the glass in our DFT code, once with HSE06 and twice with dielectric-dependent PBE0, 6 runs (100 atoms): 321 to 491 s each on 16 vCPUs (AMD EPYC, Intel Xeon).", "melt and quench of the film with PET-MAD, 16 runs (119 atoms): 1,903 to 3,352 s each on 4 vCPUs (AMD EPYC).", "relaxation of the sheet on the film with PET-MAD and D3, 16 runs (155 atoms): 372 to 665 s each on 4 vCPUs (AMD EPYC, Intel Xeon).", "r²SCAN+rVV10 relaxation of the stack in our DFT code, 16 runs (155 atoms): 57 to 175 s each on 16 vCPUs (AMD EPYC, Intel Xeon)."]}